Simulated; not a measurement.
{"reaction": "[TaBr5]2 → 2 TaBr5", "what": "Splitting the dimer of tantalum pentabromide, in the gas", "about": "Each species is calculated as one uncharged molecule in vacuum, in its lowest form found, whatever its form in a real solid, liquid or vapour. Molecules are chosen to fill series, and some have never been made.", "series": ["Splitting the dimer of MBr5, in the gas", "Splitting the dimer of TaZ5, in the gas"], "method": {"program": "The DFT code, in Gaussian basis sets, with all electrons and scalar relativity (X2C).", "structures": "Shapes, conformers and spins were searched with the learned potential OrbMol-v2. The lowest few of each spin were then relaxed in PBE0-D3(BJ), which also gave the harmonic vibrations. That used x2c-TZVPPall on C and H, and the energies' basis on other atoms.", "energies": "Single points on those structures, each with a search for lower electronic states, in x2c-TZVPPall (quadruple zeta from K on) with added diffuse functions, and with no counterpoise correction. Open shells are unrestricted, and so is a singlet where that lowers it. Each species has the spin that is lowest in ωB97M-V, which is the main method. ωB97M(2) is a double hybrid.", "thermal_terms": "An ideal gas at 1 bar, of rigid rotors with PBE0-D3(BJ)'s unscaled harmonic vibrations. The entropy of modes under about 100 cm⁻¹ is damped by Grimme's formula. Only one conformer counts, so entropies and free energies of floppy molecules are rough. All the methods share these terms, and the spin–orbit shift.", "charges_and_bond_orders": "Intrinsic charges and spin populations come from the DFT code's own form of intrinsic atomic orbitals, and bond orders are Wiberg–Mayer indices in similar orbitals.", "spin_orbit_coupling": "Its shift is that of self-consistent two-component PBE0, in a triple-zeta basis with spin–orbit core potentials on heavy atoms. A light degenerate radical has its first-order lowering instead, and a free F, Cl or Br atom has its hydride's shift plus that lowering (an atom's from the DFT code's built-in PBE atom)."}, "check_against_measurements": "This reaction counts as unchecked, as the check had too few cases like it. On 20 measured enthalpies of splitting dimers (halides of Li, Na, K, Al, Ga, In, Sn and Fe, and Al2Me6), ωB97M-V is off by a mean of 5 kJ/mol (3.1%), and passes the marks that were set beforehand.", "check_of_the_search": "Of 139 random reactions that were searched again, with 2.5 times the effort and other random starts, 0 of 263 species and 2 of 32 saddles came out over 4 kJ/mol lower. The largest fall in a barrier was 41 kJ/mol (13%). The reaction enthalpies moved by a mean of 0.1 kJ/mol (0.04%). That leaves out 1 whose repeat hadn't ended.", "products_less_reactants": {"enthalpy_at_298_K_kJ_per_mol": {"ωB97M-V": 60.8, "PBE0-D3(BJ)": 60.2, "r²SCAN-D4": 41.7, "ωB97M(2)": 74.5}, "agreement": "The 4 values agree on its sign. They span 33 kJ/mol, or 54% of ωB97M-V's.", "its_parts_kJ_per_mol": {"ωB97M-V electronic energy": 67.7, "spin–orbit shift": -2.1, "PBE0-D3(BJ) zero-point energy": -1.9, "heating to 298 K": -2.9}, "PBE0-D3(BJ)_entropy_at_298_K_J_per_mol_K": 196, "ωB97M-V_Gibbs_energy_at_1_bar_kJ_per_mol": {"298 K": 2, "500 K": -41, "700 K": -84}, "D3(BJ)_dispersion's_part_of_PBE0's_value_kJ_per_mol": 45.3}, "ceilings_on_the_rate": {"method": "A rough ceiling, as no path was searched: the equilibrium constant, times the rate at which the two products would rejoin if every collision of hard spheres 5 Å across did so, and at most kT/h. A barrier to rejoining, a change of spin or the need to line up makes the real rate lower, perhaps by powers of ten. It's the forward rate alone, in the high-pressure limit, so a small molecule at a reactor's pressure can be far slower, and a surface far faster. The rates aren't checked against measurements, and an error of 10 kJ/mol changes one 8-fold at 300 °C. The methods share their entropies, whose error can be tenfold too, and isn't in the spread.", "200 °C": {"log10_of_the_rate_per_s": {"ωB97M-V": 12.9, "PBE0-D3(BJ)": 13.0, "r²SCAN-D4": 13.0, "ωB97M(2)": 11.4}, "spread_across_methods_in_powers_of_ten": 1.6, "at the cap that kT/h sets": ["PBE0-D3(BJ)", "r²SCAN-D4"], "in_ωB97M-V": {"set_by": "the products' parting", "ΔH_kJ_per_mol": 58, "log10_of_the_prefactor_of_exp(−ΔH/RT)_per_s": 19.3}}, "300 °C": {"log10_of_the_rate_per_s": {"ωB97M-V": 13.1, "PBE0-D3(BJ)": 13.1, "r²SCAN-D4": 13.1, "ωB97M(2)": 12.9}, "spread_across_methods_in_powers_of_ten": 0.2, "at the cap that kT/h sets": ["ωB97M-V", "PBE0-D3(BJ)", "r²SCAN-D4"]}, "400 °C": "In every method it's at the cap that kT/h sets, 10^13.1 per s, so the energies don't limit it."}, "species": [{"species": "[TaBr5]2", "name": "tantalum pentabromide dimer", "formula": "Br10Ta2", "spin": "singlet", "starts_relaxed": {"by the learned potential": 40, "by DFT, until clearly higher": 1}, "in_PBE0-D3(BJ)": {"bonds_to_the_centre": [{"ligand": "Br", "count": 2, "binds": "bridging", "distances_Å": {"Ta–Br": [2.706, 2.706]}, "sum_of_those_bonds'_orders": 0.97, "ligand's_intrinsic_charge_e": -0.26}, {"ligand": "Br", "count": 4, "distances_Å": {"Ta–Br": 2.415}, "bond_order": 1.13, "relaxed_force_constant_N_per_m": 213, "ligand's_intrinsic_charge_e": -0.16}, {"ligand": "Br", "count": 4, "distances_Å": {"Ta–Br": 2.459}, "bond_order": 1.01, "relaxed_force_constant_N_per_m": 182, "ligand's_intrinsic_charge_e": -0.24}], "angles_degrees": {"Br–Ta–Br": [79, 86, 89, 93, 102, 168, 169]}, "distance_between_the_centres_Å": 4.169, "bond_order_between_the_centres": 0.0, "centre's_charge_e": {"intrinsic": 1.06, "Bader": 2.37}, "dipole_moment_D": 0.0, "highest_filled_level_eV": -8.11, "orbital_gap_eV": 4.11, "zero_point_energy_kJ_per_mol": 24.3, "entropy_at_298_K_J_per_mol_K": 698, "strongest_harmonic_infrared_bands_[cm⁻¹,km/mol]": [[146, 5], [162, 46], [225, 48], [255, 102], [268, 264]], "atoms_Å": "Ta 0.000 0.000 0.000; Br 1.053 1.388 -2.070; Br -2.207 0.653 -0.731; Br 0.333 2.053 1.311; Br -0.473 -1.341 1.952; Br 0.080 -1.947 -1.499; Ta 3.695 0.949 -1.683; Br 2.642 -0.439 0.388; Br 5.902 0.297 -0.952; Br 3.362 -1.104 -2.994; Br 4.168 2.291 -3.634; Br 3.614 2.896 -0.183"}}, {"species": "TaBr5", "name": "tantalum pentabromide", "formula": "Br5Ta", "spin": "singlet", "starts_relaxed": {"by the learned potential": 16, "by DFT, until clearly higher": 3}, "in_PBE0-D3(BJ)": {"bonds_to_the_centre": [{"ligand": "Br", "count": 3, "distances_Å": {"Ta–Br": 2.418}, "bond_order": 1.1, "relaxed_force_constant_N_per_m": 194, "ligand's_intrinsic_charge_e": -0.19}, {"ligand": "Br", "count": 2, "distances_Å": {"Ta–Br": 2.469}, "bond_order": 0.98, "relaxed_force_constant_N_per_m": 180, "ligand's_intrinsic_charge_e": -0.26}], "angles_degrees": {"Br–Ta–Br": [90, 120, 180]}, "centre's_charge_e": {"intrinsic": 1.09, "Bader": 2.34}, "dipole_moment_D": 0.0, "highest_filled_level_eV": -8.23, "orbital_gap_eV": 4.51, "zero_point_energy_kJ_per_mol": 11.2, "entropy_at_298_K_J_per_mol_K": 447, "strongest_harmonic_infrared_bands_[cm⁻¹,km/mol]": [[115, 3], [255, 112], [279, 110]], "atoms_Å": "Ta 0.000 0.000 0.000; Br -1.631 -1.268 -1.257; Br 1.809 -1.393 -0.939; Br 1.008 1.970 -0.974; Br -1.809 1.392 0.942; Br 0.621 -0.698 2.230"}}], "notes_on_the_results": {"remarks": ["The dimer is bridged by 2 Br."]}, "run_times": ["search over shapes, conformers and spins, with the learned potential OrbMol-v2, 2 runs (6 to 12 atoms): 14 to 73 s each on 4 vCPUs (AMD EPYC).", "PBE0-D3(BJ) relaxations and vibrations, in the DFT code (12 atoms): 5,853 s on 16 vCPUs (AMD EPYC).", "single points in four functionals, with PBE0's charges and bond orders, in the DFT code (12 atoms): 624 s on 16 vCPUs (AMD EPYC).", "PBE0-D3(BJ) relaxations and vibrations, in the DFT code (6 atoms): 958 s on 8 vCPUs (AMD EPYC).", "single points in four functionals, with PBE0's charges and bond orders, in the DFT code (6 atoms): 97 s on 8 vCPUs (AMD EPYC).", "PBE0 single points without and with spin–orbit coupling, in the DFT code (12 atoms): 61 s on 16 vCPUs (AMD EPYC).", "PBE0 single points without and with spin–orbit coupling, in the DFT code (6 atoms): 10 s on 8 vCPUs (AMD EPYC)."]}